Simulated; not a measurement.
{"formula": "BaCu2Zn3", "space_group": "P6/mmm", "property": "orbital make-up of the electronic states", "method": {"name": "r²SCAN, with Löwdin's projections of the states", "program": "our DFT code", "known_error": "In our tests on 61 crystals, our DFT code and VASP agreed within 0.05 eV on a centre and 1 point on a share nine times in ten, but another choice of orbitals often changes a share by 10 to 60% of itself, and typically moves a centre by 0.1 eV, or by 0.3 for an early metal's d and 0.7 for a metal's p."}, "notes": ["Our DFT code projects the states on free atoms' orbitals, made orthogonal by Löwdin's method, and our own script averages over energy, so counts and shares are approximate.", "A shell's centre is the mean energy of the middle 80% of its filled states, over all its element's atoms, and its marks are the means around their 10% and 90% points. Its count includes its share of the bonds, so a formally empty shell has one too.", "In our tests against measurement (in arXiv:1505.05245 and arXiv:2007.11150), r²SCAN put the d states of Zn and Cd 1.6 to 3.2 eV too high.", "Energies are from the Fermi level, and states are counted down to −12 eV, or −17 for Ba 5p and Zn 3d. A shell may have gaps between its marks, so its centre is a mean and needn't be a level. Weight in a distant band can pull a mark far out, and the centre too.", "Densities of states are of both spins, and are converged to about 5%, except beside narrow peaks and in dips. Those at the Fermi level are averaged over about 0.1 eV, so beside a steep edge they take in its tail.", "The empty d shell of Ba is projected on for the shares, and not for the counts.", "The d shell of Ba is wide enough to take in part of the neighbours' states, so its weight at the Fermi level can be too high.", "These states are calculated without spin–orbit coupling, which would split Ba 5p."], "caution": "Some of these results are doubtful; see the notes after them.", "structure": {"cell": {"a": 5.619, "c": 4.057}, "sites": [["Ba", "1a", 0, 0, 0], ["Cu", "2c", "1/3", "2/3", 0], ["Zn", "3g", 0.5, 0, 0.5]], "relaxed_in": "r²SCAN", "starting_structure": "a calculated one from the Alexandria database"}, "values": {"filled_shells": {"Ba 5p": {"electrons_per_atom": 6.0, "centre_eV": -13.42, "lower_mark_eV": -13.7, "upper_mark_eV": -12.6}, "Cu 3d": {"electrons_per_atom": 9.8, "centre_eV": -3.07, "lower_mark_eV": -3.7, "upper_mark_eV": -2.5}, "Zn 3d": {"electrons_per_atom": 10.0, "centre_eV": -7.45, "lower_mark_eV": -7.8, "upper_mark_eV": -7.2}}, "states_at_the_fermi_level_per_eV_per_atom": 0.5, "mean_states_per_eV_per_atom_in_ranges_from_the_fermi_level": {"−1.5 to 0 eV": 0.39, "−0.3 to 0 eV": 0.45, "0 to 0.3 eV": 0.53, "0 to 1.5 eV": 0.41}, "shares_at_the_fermi_level_percent": {"Ba 5d": 40, "Cu 3d": 7, "Zn 3d": 1, "the rest": 52}, "states_at_the_fermi_level_per_eV_per_atom_of_its_element": {"Ba 5d": 1.2, "Cu 3d": 0.11, "Zn 3d": 0.009}}, "ground_state": {"method": "r²SCAN", "program": "our DFT code", "energy_above_hull_meV_per_atom": 86, "magnetic_order": "none"}, "notes_on_the_results": {"notes": ["Within 1.5 eV of the Fermi level the density of states, per eV and atom and averaged over about 0.1 eV, is highest (0.56) at +0.20 eV. Within 1.5 eV of the Fermi level it is lowest (0.28) at +1.45 eV.", "The rest of the states lies in shells that aren't named, such as most elements' outer s, or in no orbital, as between the atoms. At the Fermi level it is so large that the named shells are a poor description. Most metals' empty p shells aren't projected on, so their neighbours' counts and shares take in part of that weight.", "The remaining notes are on the crystal's structure and ground state.", "The crystal lies 86 meV per atom above another structure of this formula, one from Alexandria in space group Cmcm."]}, "run_times": {"this_property": ["Our DFT code, r²SCAN single point with density of states, 2 runs (6 atoms, 441 k-points, 3,136-point k-mesh for the density of states): 24 to 44 s each on 4 vCPUs.", "Of these, the runs added for the analysis of the shells (methods run: r²SCAN) used 96 vCPU-seconds.", "Of these, the runs added for the analysis of the Fermi level (methods run: r²SCAN) used 2.9 vCPU-minutes.", "A calculation may also rest on runs that weren't added for it."]}}